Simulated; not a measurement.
{"material": "amorphous Hf₀.₈P₀.₂O₁.₈N₀.₂ on monolayer MoS₂", "family": "amorphous insulators on monolayer channels", "design": {"channel": "MoS2", "host": "Hf", "guest": "P", "share": 0.2, "nitrogen": 0.1}, "what": "one cell of amorphous Hf₀.₈P₀.₂O₁.₈N₀.₂", "formula": "Hf28N7O63P7", "method": "Quenched from the melt with the learned potential PET-MAD, which also gave the vibrations, and relaxed with its cell in r²SCAN (our DFT code). The gap with vibrations is from one snapshot, so its difference from the gap at rest is noisy. A gap is at Γ. It passes over one filled level for every 20 anions, and up to as many empty ones that are spread over fewer than ten atoms. The optical permittivity is from r²SCAN in VASP.", "check_against_measurements": {"summary": "This method failed its check, against 20 barriers for holes by photoemission on MoS₂ and WS₂ of one or more layers. A change of insulator was 1.31 eV off (root mean square), where 0.5 was allowed and predicting no change gives 1.28. The values were 1.0 eV off, and the worst, one each of TiO₂ and ZnO, 2.5 eV. Three changes of channel on silica were 0.95 eV off, against 0.57. Six conduction edges by internal photoemission were from 0.4 eV too low to 1.4 eV too high. These figures are from before hydrogen was tethered to the anions in the melt. The channel's gap, which the barrier for electrons subtracts, is unchecked, as are the density, the permittivity and the bonds.", "properties": {}}, "caveats": ["By our own rule, a cell is partly crystallised if its cations' strongest Bragg peak is over half a perfect crystal's. Glassy ones have 0.15 to 0.4 of it, and some lie between.", "The hybrid's gaps of these glasses can miss those of real films by about 2 eV either way. Silica's is 9.9 eV against a measured 8.9 (Afanas'ev and Stesmans, 2000)."], "quench_ps": 13.8, "partly_crystallised": false, "density_g_cm3": 7.146, "optical_permittivity_zz": 3.712, "gap_ev": {"r2scan": 4.333, "hse06": 5.332, "dielectric_dependent_pbe0": 6.274, "dielectric_dependent_pbe0_with_vibrations": 5.694}, "cations": {"Hf": {"anions_around": 6.214, "median_bond_angstrom": 2.123}, "P": {"anions_around": 4.0, "median_bond_angstrom": 1.57}}, "largest_force_left_ev_angstrom": 0.054, "structure_from_learned_potential": {"lattice_angstrom": [[11.355, 0.0, 0.0], [0.0, 11.355, 0.0], [0.0, 0.0, 11.355]], "sites_fractional": [["Hf", 0.4943, 0.1061, 0.3548], ["O", 0.0534, 0.8096, 0.9075], ["Hf", 0.4291, 0.7954, 0.4694], ["P", 0.3353, 0.9798, 0.9432], ["Hf", 0.6099, 0.3671, 0.4286], ["O", 0.3461, 0.1743, 0.4588], ["O", 0.9891, 0.4786, 0.6169], ["Hf", 0.092, 0.1308, 0.6889], ["P", 0.1266, 0.7191, 0.8346], ["O", 0.4938, 0.9512, 0.4221], ["Hf", 0.1597, 0.7693, 0.3251], ["O", 0.6027, 0.8188, 0.6674], ["N", 0.9323, 0.2131, 0.6793], ["O", 0.0031, 0.2766, 0.2039], ["O", 0.4428, 0.3077, 0.7677], ["O", 0.0616, 0.8919, 0.2679], ["O", 0.92, 0.1842, 0.3951], ["Hf", 0.2469, 0.4915, 0.3863], ["O", 0.0507, 0.4906, 0.1071], ["N", 0.2276, 0.7648, 0.7525], ["O", 0.4352, 0.6554, 0.5985], ["Hf", 0.7941, 0.0962, 0.0139], ["O", 0.9144, 0.9612, 0.995], ["Hf", 0.1053, 0.4959, 0.7589], ["Hf", 0.505, 0.1336, 0.0752], ["O", 0.0858, 0.7494, 0.5064], ["P", 0.829, 0.7441, 0.1677], ["O", 0.3801, 0.925, 0.8322], ["O", 0.3646, 0.1612, 0.2029], ["O", 0.8139, 0.337, 0.284], ["O", 0.7357, 0.7904, 0.0816], ["O", 0.6539, 0.5201, 0.3445], ["O", 0.0468, 0.9555, 0.7077], ["O", 0.0022, 0.4114, 0.8548], ["Hf", 0.9329, 0.3268, 0.5242], ["N", 0.5639, 0.2736, 0.265], ["O", 0.8428, 0.4074, 0.0798], ["Hf", 0.5672, 0.8529, 0.068], ["Hf", 0.3964, 0.4884, 0.6718], ["O", 0.1584, 0.121, 0.3547], ["O", 0.5815, 0.1927, 0.4922], ["O", 0.6326, 0.0154, 0.9739], ["Hf", 0.072, 0.9023, 0.0919], ["Hf", 0.739, 0.6718, 0.3896], ["O", 0.1901, 0.1771, 0.8126], ["Hf", 0.3087, 0.2826, 0.8912], ["O", 0.2509, 0.493, 0.5604], ["N", 0.8876, 0.2137, 0.9163], ["Hf", 0.9895, 0.3421, 0.0082], ["O", 0.1957, 0.0445, 0.5609], ["O", 0.4258, 0.3023, 0.0311], ["O", 0.5307, 0.4033, 0.5828], ["O", 0.4285, 0.4507, 0.3641], ["P", 0.2158, 0.1495, 0.4703], ["Hf", 0.9205, 0.9076, 0.8257], ["O", 0.9508, 0.7574, 0.1171], ["O", 0.6603, 0.2264, 0.0415], ["N", 0.1585, 0.606, 0.909], ["O", 0.5503, 0.4781, 0.1427], ["O", 0.242, 0.3455, 0.2816], ["Hf", 0.195, 0.8657, 0.6019], ["O", 0.0246, 0.6734, 0.7407], ["O", 0.0884, 0.0717, 0.1221], ["O", 0.7684, 0.3638, 0.5112], ["Hf", 0.4075, 0.3564, 0.2002], ["Hf", 0.5701, 0.2384, 0.6702], ["N", 0.7867, 0.7155, 0.5671], ["O", 0.7831, 0.8086, 0.7772], ["O", 0.3307, 0.5251, 0.1619], ["O", 0.6691, 0.6157, 0.7394], ["O", 0.3728, 0.1134, 0.9377], ["Hf", 0.1809, 0.1952, 0.1881], ["O", 0.7236, 0.2596, 0.7559], ["Hf", 0.1896, 0.5965, 0.0907], ["Hf", 0.9553, 0.6446, 0.5637], ["O", 0.3695, 0.8677, 0.6205], ["Hf", 0.6827, 0.3662, 0.147], ["N", 0.8001, 0.0472, 0.7989], ["Hf", 0.4882, 0.6023, 0.2636], ["O", 0.566, 0.0258, 0.2009], ["O", 0.8366, 0.134, 0.1889], ["O", 0.4099, 0.5887, 0.8118], ["Hf", 0.6325, 0.9524, 0.7997], ["O", 0.3342, 0.6617, 0.3592], ["O", 0.2527, 0.4118, 0.7792], ["P", 0.8937, 0.2235, 0.2711], ["O", 0.1193, 0.5921, 0.291], ["O", 0.9048, 0.5951, 0.4036], ["O", 0.4872, 0.7291, 0.1475], ["O", 0.5686, 0.7212, 0.3798], ["O", 0.2639, 0.8617, 0.43], ["O", 0.1423, 0.241, 0.5442], ["O", 0.2088, 0.9569, 0.9699], ["Hf", 0.9576, 0.4874, 0.26], ["O", 0.0317, 0.4056, 0.3956], ["O", 0.1952, 0.7642, 0.1387], ["Hf", 0.4231, 0.7515, 0.7582], ["O", 0.5488, 0.0745, 0.7212], ["O", 0.8105, 0.6119, 0.2012], ["O", 0.805, 0.8048, 0.2884], ["P", 0.7078, 0.7265, 0.685], ["O", 0.412, 0.9502, 0.0532], ["O", 0.5547, 0.8119, 0.8965], ["P", 0.838, 0.1887, 0.7837], ["O", 0.1754, 0.2933, 0.03]]}, "structure_after_r2scan": {"lattice_angstrom": [[11.142, 0.043, -0.105], [0.043, 11.768, -0.023], [-0.105, -0.023, 11.203]], "sites_fractional": [["Hf", 0.4988, 0.1085, 0.3619], ["O", 0.0488, 0.8069, 0.9043], ["Hf", 0.4317, 0.7988, 0.4669], ["P", 0.344, 0.9809, 0.9403], ["Hf", 0.6112, 0.373, 0.4249], ["O", 0.3485, 0.1753, 0.4678], ["O", 0.9927, 0.4792, 0.6182], ["Hf", 0.0881, 0.1251, 0.6877], ["P", 0.1274, 0.7192, 0.8351], ["O", 0.4872, 0.9556, 0.4231], ["Hf", 0.1574, 0.7691, 0.3262], ["O", 0.6102, 0.8384, 0.6527], ["N", 0.9283, 0.2106, 0.6819], ["O", 0.0008, 0.262, 0.2018], ["O", 0.4362, 0.3112, 0.7638], ["O", 0.0643, 0.8936, 0.2649], ["O", 0.9203, 0.1877, 0.4017], ["Hf", 0.2453, 0.4926, 0.3764], ["O", 0.0531, 0.4824, 0.1127], ["N", 0.2316, 0.7674, 0.7584], ["O", 0.435, 0.6525, 0.594], ["Hf", 0.793, 0.0894, 0.0171], ["O", 0.9194, 0.961, 0.9983], ["Hf", 0.0939, 0.4961, 0.774], ["Hf", 0.5062, 0.1313, 0.0826], ["O", 0.0849, 0.7514, 0.5091], ["P", 0.8364, 0.7462, 0.1688], ["O", 0.4064, 0.9399, 0.829], ["O", 0.3673, 0.1627, 0.2088], ["O", 0.8071, 0.3279, 0.283], ["O", 0.7436, 0.8005, 0.0833], ["O", 0.6556, 0.5249, 0.3464], ["O", 0.0454, 0.9562, 0.7079], ["O", 0.9831, 0.4168, 0.8635], ["Hf", 0.9377, 0.3289, 0.5276], ["N", 0.5641, 0.279, 0.2624], ["O", 0.8434, 0.4114, 0.0917], ["Hf", 0.5683, 0.8423, 0.058], ["Hf", 0.3919, 0.4838, 0.6697], ["O", 0.1603, 0.1199, 0.3553], ["O", 0.5892, 0.2022, 0.491], ["O", 0.6299, 0.0091, 0.9759], ["Hf", 0.0814, 0.9001, 0.0888], ["Hf", 0.7396, 0.6736, 0.3875], ["O", 0.187, 0.1745, 0.8123], ["Hf", 0.3051, 0.2795, 0.8895], ["O", 0.2522, 0.4904, 0.551], ["N", 0.8895, 0.2071, 0.9239], ["Hf", 0.9876, 0.3385, 0.0128], ["O", 0.1997, 0.0423, 0.5621], ["O", 0.427, 0.2979, 0.0294], ["O", 0.5314, 0.4049, 0.5826], ["O", 0.4313, 0.4549, 0.3606], ["P", 0.2173, 0.1464, 0.4745], ["Hf", 0.9182, 0.9124, 0.8252], ["O", 0.9602, 0.7508, 0.1172], ["O", 0.6608, 0.2191, 0.0389], ["N", 0.155, 0.6102, 0.9142], ["O", 0.5467, 0.4746, 0.1392], ["O", 0.2418, 0.3453, 0.2815], ["Hf", 0.1966, 0.8663, 0.605], ["O", 0.0276, 0.6701, 0.7388], ["O", 0.1152, 0.0622, 0.1142], ["O", 0.7728, 0.3699, 0.5137], ["Hf", 0.4058, 0.3579, 0.1971], ["Hf", 0.5694, 0.2463, 0.6686], ["N", 0.7879, 0.7095, 0.5695], ["O", 0.7872, 0.8088, 0.7774], ["O", 0.3237, 0.5248, 0.1652], ["O", 0.6396, 0.6451, 0.737], ["O", 0.3672, 0.1125, 0.945], ["Hf", 0.1824, 0.1921, 0.1894], ["O", 0.7211, 0.2598, 0.7645], ["Hf", 0.1807, 0.6003, 0.0975], ["Hf", 0.9599, 0.6411, 0.5636], ["O", 0.3735, 0.8599, 0.6236], ["Hf", 0.677, 0.3601, 0.1388], ["N", 0.7929, 0.0494, 0.8016], ["Hf", 0.4873, 0.6016, 0.2591], ["O", 0.576, 0.0403, 0.2131], ["O", 0.8344, 0.1272, 0.1953], ["O", 0.404, 0.5825, 0.8098], ["Hf", 0.6116, 0.9627, 0.7938], ["O", 0.3347, 0.6649, 0.3548], ["O", 0.242, 0.4097, 0.7834], ["P", 0.8904, 0.2192, 0.2745], ["O", 0.1129, 0.5972, 0.29], ["O", 0.904, 0.5913, 0.4042], ["O", 0.4926, 0.7183, 0.1337], ["O", 0.5694, 0.7264, 0.3705], ["O", 0.2633, 0.8609, 0.4306], ["O", 0.1393, 0.2337, 0.5468], ["O", 0.2178, 0.9424, 0.9531], ["Hf", 0.9461, 0.4869, 0.2561], ["O", 0.0269, 0.4047, 0.3894], ["O", 0.2005, 0.7637, 0.1411], ["Hf", 0.4319, 0.7361, 0.7541], ["O", 0.5427, 0.0881, 0.7125], ["O", 0.8066, 0.6198, 0.197], ["O", 0.818, 0.8022, 0.2929], ["P", 0.7053, 0.7402, 0.6821], ["O", 0.4179, 0.9507, 0.0568], ["O", 0.5576, 0.8046, 0.8901], ["P", 0.8358, 0.1862, 0.7886], ["O", 0.1726, 0.2907, 0.0298]]}, "run_times": ["r²SCAN and HSE06 on the channel in our DFT code, 2 runs (3 to 12 atoms): 8 to 30 s each on 16 vCPUs (AMD EPYC, Intel Xeon).", "melt, quench and vibrations of the glass with PET-MAD, 6 runs (105 atoms): 2,264 to 3,047 s each on 4 vCPUs (AMD EPYC).", "r²SCAN relaxation of the glass in our DFT code, 6 runs (105 atoms): 192 to 1,246 s each on 16 vCPUs (AMD EPYC, Intel Xeon).", "levels of the glass in our DFT code, once with HSE06 and twice with dielectric-dependent PBE0, 6 runs (105 atoms): 442 to 782 s each on 16 vCPUs (AMD EPYC).", "melt and quench of the film with PET-MAD, 16 runs (126 atoms): 1,918 to 2,614 s each on 4 vCPUs (AMD EPYC).", "relaxation of the sheet on the film with PET-MAD and D3, 16 runs (162 atoms): 394 to 1,033 s each on 4 vCPUs (AMD EPYC, Intel Xeon).", "r²SCAN+rVV10 relaxation of the stack in our DFT code, 16 runs (162 atoms): 95 to 273 s each on 16 vCPUs (AMD EPYC)."]}